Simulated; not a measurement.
{"formula": "MnSn2", "space_group": "I4/mcm", "property": "relaxed structure and ground state", "method": {"name": "r²SCAN", "program": "dft", "spin_orbit_shift_from": {"band gap": "r²SCAN+SOC", "formation energy": "r²SCAN+SOC"}, "in_general": "The crystal is relaxed with density functional theory in a plane-wave PAW code, using r²SCAN, a meta-GGA functional, with spin. DFT starts from a learned potential's guess (PET-MAD or PET-OMat) where that lies near the starting structure, and from the starting structure too where the guess goes far. A few collinear magnetic orders are tried wherever a moment survives, and the relaxation keeps the starting symmetry unless such an order lowers it. All this is at 0 K, for perfectly ordered crystals, without zero-point energy, spin–orbit coupling, a Hubbard U or long-range dispersion forces.", "caveats": ["Grey tin, the reference for Sn, really lies about 0.02 eV per atom below white tin, the metal (Mehl et al., arXiv:2010.07168), and r²SCAN makes that 0.13. So a metal's formation energy can be about 0.1 eV too high for each Sn atom, as our fit to measured intermetallics also finds, with a wide scatter. That changes its energy above competing phases only as far as elemental Sn is one of those competing phases.", "In our tests r²SCAN made most magnetic metals' net moments too large, a few by over half. A weak moment can be several times too large, and even a large one may not be real."]}, "notes": ["Grey tin, the reference for Sn, really lies about 0.02 eV per atom below white tin, the metal (Mehl et al., arXiv:2010.07168), and r²SCAN makes that 0.13. So a metal's formation energy can be about 0.1 eV too high for each Sn atom, as our fit to measured intermetallics also finds, with a wide scatter. That changes its energy above competing phases only as far as elemental Sn is one of those competing phases.", "In our tests r²SCAN made most magnetic metals' net moments too large, a few by over half. A weak moment can be several times too large, and even a large one may not be real."], "caution": "Some of these results are doubtful; see the notes after them.", "values": {"volume_Å3_per_atom": 21.07, "density_g_per_cm3": 7.68, "formation_energy_eV_per_atom": 0.015, "cohesive_energy_eV_per_atom": 3.23, "band_gap_eV": 0.0, "formation_energy_with_spin_orbit_eV_per_atom": 0.019, "band_gap_with_spin_orbit_eV": 0.0, "magnetic_order": "antiferromagnetic", "net_spin_moment_μB_per_formula_unit": 0.0, "largest_atomic_spin_moment_μB": 3.58}, "structure": {"cell": {"a": 6.733, "c": 5.577}, "sites": [["Mn", "4a", 0, 0, 0.25], ["Sn", "8h", 0.1656, 0.6656, 0]], "relaxed_in": "r²SCAN", "starting_structure": "a measured one from the Crystallography Open Database", "before_relaxation": {"space_group": "I4/mcm", "cell": {"a": 6.644, "c": 5.421}, "sites": [["Mn", "4a", 0, 0, 0.25], ["Sn", "8h", 0.1614, 0.6614, 0]]}}, "measured": ["Measured at 157 K: a = 6.644 Å and c = 5.421 Å (Dong and DiSalvo, Acta Crystallographica E, 2005; COD 2207460). The relaxed volume is 5.7% larger. In the measured cell, the relaxed fractional coordinates put every atom within 0.04 Å of its measured place."], "notes_on_the_results": {"notes": ["Relaxed MnSn₂: space group I4/mcm, 6 atoms in the primitive cell, 21.07 Å³ per atom, 7.68 g/cm³", "Neighbours: Mn has 2 Mn at 2.79 Å and 8 Sn at 2.87 Å. Sn has 4 Mn at 2.87 Å and 11 Sn at 3.15 to 3.57 Å.", "Formation energy: 0.015 eV per atom, from antiferromagnetic δ-Mn (space group Im-3m, lower in r²SCAN than its usual form) and grey Sn (space group Fd-3m).", "Magnetism: antiferromagnetic, with no net moment. Spins are opposed in half of the Mn–Mn pairs at 2.79 Å. The moments within atomic spheres, whose radii are about 0.4 of each atom's shortest bond and so grow with it, are Mn ±3.58 μB.", "This is the lowest state found from nine collinear starts. On the structure to which parallel spins first relaxed, rougher runs with fewer k-points give the states these energies in meV per Mn, by the share of Mn–Mn pairs that are opposed: this order (half at 2.75 Å and all at 4.79 Å), −80; none at 2.75 Å and half at 4.79 Å, −50; all at 2.75 Å and all at 4.79 Å, −26; parallel, 0. With each relaxed and with the full k-points, this state lies 78 meV per Mn below parallel spins. The list leaves out further states, from +8.4 up.", "This order shifts atoms by up to 0.03 Å, which is averaged out in the structure above.", "Band gap (r²SCAN): none, so it is a metal. The density of states at the Fermi level, averaged over about 0.1 eV, is 0.36 per eV per atom.", "In r²SCAN it is a metal with spin–orbit coupling and without it. The coupling raises the density of states at the Fermi level by 0.01 per eV per atom, to 0.37.", "Spin moments in μB with the coupling (and without it, on the same k-mesh), given without their signs, and started from the ground state's own along c: Mn 3.59 (3.59). Orbital moments aren't counted.", "In r²SCAN the coupling raises the formation energy by 0.004 eV per atom, to 0.019."]}, "run_times": {"this_calculation": ["r²SCAN single point, 8 runs (spin-polarised): from 12 s (12 atoms, 128 k-points, light settings) to 23 s (6 atoms, 9×9×9 k-mesh) on 4 vCPUs, summing to 2.1 min.", "r²SCAN single point, 7 runs (spin-polarised): from 6 s (12 atoms, 128 k-points, light settings) to 47 s (24 atoms, 192 k-points) on 16 vCPUs, summing to 2.1 min.", "r²SCAN relaxation, 9 runs (spin-polarised): from 7 s (6 atoms, 7×7×7 k-mesh, 7 steps) to 58 s (24 atoms, 192 k-points, 4 steps) on 16 vCPUs, summing to 3.9 min.", "r²SCAN single point with band energies (24 atoms, 192 k-points, bands at 66 k-points, spin-polarised): 67 s on 16 vCPUs (Intel Xeon).", "r²SCAN single point with density of states (24 atoms, 75 k-points, 600-point k-mesh for the density of states, spin-polarised): 34 s on 16 vCPUs (Intel Xeon).", "r²SCAN+SOC single point with density of states (24 atoms, 75 k-points, 600-point k-mesh for the density of states): 16 min on 16 vCPUs (AMD EPYC).", "Together these used 6.4 vCPU-hours."]}}